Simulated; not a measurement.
{"formula": "Fe2CoB2", "space_group": "Immm", "property": "magnetic moments under pressure", "method": {"name": "r²SCAN, from cells of slightly less and more volume with the shape and atoms relaxed, at 0 K", "program": "dft", "known_error": "In our tests of r²SCAN on three strongly magnetic metals, the net moment's fall with pressure was within 12% of the measured one in two of them, but three times too small in YFe₂, and in 29 crystals whose d ln m/d ln V was 1 or more, another meta-GGA found no magnetic order in half, and typically differed by a factor of two in the rest."}, "notes": ["The remaining notes are on the crystal's structure and ground state.", "r²SCAN puts the magnetic metals Cr, Fe and Co too low in energy beside many of their compounds, so one that has been made can seem unstable, most of all where that element is among its competing phases.", "r²SCAN can give a metal moments that are too large, or that the real one lacks, and can choose the wrong order."], "structure": {"cell": {"a": 3.057, "b": 4.369, "c": 6.496}, "sites": [["Fe", "4i", 0, 0, 0.2984], ["Co", "2b", 0, 0.5, 0.5], ["B", "4g", 0, 0.2987, 0]], "relaxed_in": "r²SCAN", "starting_structure": "a calculated one from the Alexandria database"}, "values": {"log_moment_slope_with_log_volume": 1.17, "hydrostatic_bulk_modulus_GPa": 239}, "ground_state": {"method": "r²SCAN", "program": "dft", "energy_above_hull_meV_per_atom": 89, "magnetic_order": "ferromagnetic"}, "notes_on_the_results": {"notes": ["With 2% less and more volume (steps of 0.02 in ln V), and the shape and atoms relaxed, in the same magnetic order, the pressure changes by +5.11 and −4.46 GPa, which is a bulk modulus of 239 GPa. Each 1% of volume changes a by 0.34%, b by 0.30% and c by 0.36%.", "The integral of the spin density's size, which is 1.30 μB per atom, changes by −2.10% when squeezed and by +2.57% when stretched, so d ln m/d ln V is 1.17. The net moment changes by −0.099 and +0.139 μB per formula unit."]}, "run_times": {"this_property": ["r²SCAN relaxation in a fixed cell, 6 runs (5 atoms, 2,048 k-points, spin-polarised): from 11 s (1 step) to 18 s (3 steps) on 16 vCPUs (AMD EPYC), summing to 90 s."]}}